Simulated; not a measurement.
{"material": "amorphous SiO₂/largely crystalline HfO₂ with an oxide layer of 75% W and 25% Rb", "family": "dipole layers between amorphous silica and largely crystalline hafnia", "design": {"dopant": "W", "codopant": "Rb", "share": 25}, "added_cations_1e14_per_cm2": {"Rb": 1.81, "W": 5.44}, "method": "Learned potentials made this structure. NEP89 quenched the two films, and PET-MAD relaxed them, and then, with every mass set to 25 u, melted the middle of the stack at 5000 K, held it at 3200 K for 4.5 ps, cooled it to 1400 K in 9 ps and then to 100 K, and relaxed it. r²SCAN at 500 eV (PAW, Γ point, dipole correction) then relaxed it for up to 12 steps, towards 0.12 eV/Å. Atoms tagged 0 stayed where the potentials put them, and those tagged 2 moved as one body. The undoped stacks' and crystalline oxides' values were calculated beforehand in the DFT code, with the same PAW files. A threshold shift is the vacuum step of a blank, which is the same stack with a layer of HfO₂, less this stack's.", "check_against_measurements": "This method missed its check: for six elements, differences between mean shifts were 0.32 V off, where 0.25 was allowed and predicting no change gives 0.44. That supports a large change's direction, and not its size. The other quantities are unchecked. No measured shift was compared for Rb. No measured shift was compared for W.", "limits": "There is no silicon channel, gate metal or fixed charge, and the layer was put at the interface by hand. The potentials have no explicit long-range electrostatics. PET-MAD's energies favour large dipoles more than r²SCAN's do, so it probably exaggerates differences between layers. The slab's free faces can set its gap. The melt's height is fixed by an assumed volume for each oxide, which the added thickness mostly repeats.", "note": "This is one small glass. Its step scatters from glass to glass by 0.6 to 1.2 V, depending on the layer, so only the mean of many is a prediction. A state's shares are as the DFT code divides it among the atoms, and another division would give other shares.", "zero_of_the_shifts": "The blank only adds HfO₂ to HfO₂, which should shift nothing, yet its vacuum step lies 0.26 ± 0.05 V from that of the stack with no layer, for an unknown cause. So the zero of these shifts is unsure by about that much, and those from the blank were mostly more negative than the measured ones.", "threshold_shift_of_all_cells_V": {"mean": -0.943, "standard_error": 0.091, "cells": 125, "mean_from_the_stack_with_no_layer": -0.665}, "r2SCAN": {"vacuum_step_hafnia_less_silica_eV": -1.477, "slab_gap_eV": 1.926, "highest_filled_state_shares": {"Si": 0.06, "O": 0.92, "Hf": 0.0, "W": 0.0, "Rb": 0.02}, "lowest_empty_state_shares": {"Si": 0.01, "O": 0.38, "Hf": 0.02, "W": 0.59, "Rb": 0.0}, "threshold_shift_V": -0.544, "largest_force_left_eV_per_angstrom": 0.089, "dopants": {"Rb": {"effective_coordination_number": 5.6, "oxygen_bond_angstrom": 2.871, "share_of_its_oxygens_on_Si": 0.3, "share_of_its_oxygens_on_Hf": 0.0}, "W": {"effective_coordination_number": 4.45, "oxygen_bond_angstrom": 1.832, "share_of_its_oxygens_on_Si": 0.2, "share_of_its_oxygens_on_Hf": 0.4}}, "Si_O_Si_bridges": 45, "oxygens_on_one_Si": 6, "O_O_bonds": 0}, "structure_from_the_learned_potentials": {"cell_angstrom": [10.5, 10.5, 30.0], "elements": "Si O O Si O O Si O O O O O O O O O O O Si Si O Si O O O O Si Si O O Si O O Si Si O Si O Si Si O O O O Si Si O O O O O O O Si Si O O O Si Si Si O O Si O O O Si O O O Si O Hf Hf O Hf O O O Hf O O Hf O O O O O O Hf Hf Hf O O O O Hf O Hf Hf O O Hf Hf O O Hf O Hf Hf O Hf O Hf O Hf O O O O O Hf O O Hf O O O Hf O O O O O O O O O O O Hf O Hf W O O O O O O O O O W O O W O W O O Rb O O O W O Rb W O", "tags": "110110010111001001101111011001000100010100000111100100100011011010001010111222122112212221121211222211121221122221121111221122121121211221221112111111111111111111111111111", "positions_angstrom": [[6.832, 0.171, 11.284], [3.45, 6.708, 9.64], [6.627, 9.704, 5.273], [9.454, 1.205, 10.575], [7.891, 6.335, 12.091], [6.718, 4.893, 7.467], [4.509, 2.993, 8.18], [5.897, 2.896, 8.987], [7.6, 8.615, 7.565], [2.599, 0.23, 12.079], [5.321, 6.228, 11.45], [6.882, 9.774, 9.887], [5.556, 5.339, 5.129], [1.045, 4.351, 5.79], [3.864, 9.852, 9.761], [8.348, 3.036, 8.13], [1.243, 9.675, 5.404], [7.296, 4.725, 10.104], [1.29, 5.046, 11.896], [0.204, 8.68, 6.18], [3.452, 8.252, 11.712], [9.265, 9.776, 12.83], [5.432, 0.478, 11.857], [1.09, 4.732, 10.305], [4.457, 6.346, 7.249], [7.883, 1.383, 10.839], [3.774, 6.723, 11.218], [7.862, 9.688, 6.35], [9.864, 2.401, 6.093], [0.015, 5.817, 12.512], [4.021, 10.445, 8.289], [7.293, 3.114, 5.682], [2.915, 6.08, 5.156], [0.955, 3.194, 9.772], [3.371, 5.82, 8.312], [4.822, 3.277, 6.6], [7.117, 3.914, 8.71], [10.017, 0.418, 9.256], [1.555, 5.878, 6.046], [6.86, 6.109, 10.849], [3.652, 4.265, 8.729], [3.831, 10.454, 5.169], [1.917, 5.953, 7.627], [3.85, 1.557, 8.379], [6.113, 4.17, 6.128], [2.797, 9.547, 10.938], [6.98, 7.204, 9.687], [6.591, 4.772, 15.683], [7.697, 9.82, 12.465], [1.891, 1.73, 6.022], [5.171, 9.845, 7.308], [2.097, 2.335, 10.607], [8.015, 0.734, 6.838], [0.844, 2.901, 6.526], [9.216, 6.652, 12.969], [9.223, 9.119, 5.672], [2.683, 10.059, 7.454], [0.941, 3.118, 8.14], [0.036, 9.371, 9.299], [7.68, 8.566, 9.199], [2.395, 0.167, 5.967], [2.712, 5.817, 12.048], [9.662, 8.198, 12.896], [8.362, 2.306, 6.659], [1.352, 9.179, 10.25], [4.749, 7.971, 5.25], [0.517, 7.113, 5.788], [4.431, 6.442, 5.635], [9.231, 8.504, 9.77], [0.293, 8.938, 7.787], [10.07, 2.683, 10.444], [5.069, 9.499, 5.709], [8.198, 9.459, 15.953], [6.237, 2.042, 20.612], [9.045, 0.522, 19.556], [3.685, 9.115, 23.051], [4.802, 7.366, 23.34], [6.167, 0.363, 24.812], [5.497, 6.102, 19.015], [3.684, 5.62, 23.052], [4.8, 0.365, 23.337], [8.183, 5.298, 19.821], [4.783, 9.048, 19.304], [7.466, 9.109, 24.441], [3.685, 2.117, 23.05], [2.323, 7.475, 20.668], [8.935, 5.612, 23.052], [6.212, 2.109, 22.854], [8.61, 0.359, 24.863], [8.272, 7.046, 17.584], [9.02, 7.258, 19.544], [2.217, 9.113, 24.445], [1.354, 5.528, 20.762], [3.361, 3.867, 24.864], [2.696, 5.422, 19.161], [4.96, 0.332, 21.156], [8.61, 3.858, 24.861], [4.8, 3.868, 23.338], [8.615, 7.361, 24.869], [7.462, 2.108, 24.438], [3.81, 0.285, 19.284], [10.35, 7.322, 21.191], [0.759, 3.715, 17.527], [2.214, 2.115, 24.44], [3.867, 7.154, 19.285], [0.918, 3.866, 24.814], [8.937, 9.109, 23.051], [1.076, 9.12, 20.68], [0.048, 2.044, 15.789], [10.054, 7.361, 23.343], [10.05, 3.86, 23.338], [0.966, 9.104, 22.86], [7.465, 5.61, 24.441], [10.322, 0.353, 21.246], [6.286, 9.086, 20.728], [3.366, 7.368, 24.871], [1.21, 2.206, 20.854], [5.042, 7.33, 21.235], [2.317, 2.01, 14.494], [7.583, 7.505, 20.912], [6.213, 9.107, 22.856], [6.173, 7.361, 24.814], [1.685, 5.612, 17.458], [5.547, 3.876, 21.131], [6.168, 3.864, 24.812], [2.214, 5.616, 24.444], [2.675, 1.635, 17.331], [0.962, 2.109, 22.856], [7.972, 2.531, 19.655], [9.449, 3.856, 19.034], [6.213, 5.611, 22.856], [2.344, 3.761, 21.015], [0.963, 5.609, 22.858], [10.303, 3.945, 21.048], [2.671, 9.254, 15.624], [3.361, 0.367, 24.862], [8.934, 2.108, 23.048], [8.795, 4.583, 17.118], [0.923, 7.36, 24.819], [0.919, 0.365, 24.813], [7.486, 0.278, 20.806], [6.395, 5.696, 20.707], [6.504, 7.291, 15.996], [10.051, 0.36, 23.338], [7.02, 8.728, 17.033], [0.685, 7.195, 16.615], [7.898, 1.641, 15.162], [1.397, 3.635, 12.713], [8.699, 0.85, 17.592], [0.283, 9.932, 16.669], [2.191, 9.427, 18.624], [7.47, 9.045, 18.854], [3.024, 7.244, 17.448], [10.472, 2.015, 19.273], [7.903, 5.79, 16.1], [2.623, 4.289, 16.061], [5.619, 9.75, 16.856], [1.774, 2.669, 16.23], [4.064, 2.726, 12.521], [2.513, 2.098, 12.493], [0.136, 5.772, 19.036], [10.037, 9.117, 19.364], [5.385, 2.328, 16.023], [2.326, 0.488, 20.607], [8.837, 6.214, 14.547], [9.756, 10.393, 14.239], [1.626, 8.79, 16.902], [10.053, 0.261, 11.788], [4.98, 9.25, 13.931], [9.211, 0.749, 15.823], [5.09, 1.745, 19.004]]}, "structure_after_r2SCAN": {"cell_angstrom": [10.5, 10.5, 30.0], "elements": "Si O O Si O O Si O O O O O O O O O O O Si Si O Si O O O O Si Si O O Si O O Si Si O Si O Si Si O O O O Si Si O O O O O O O Si Si O O O Si Si Si O O Si O O O Si O O O Si O Hf Hf O Hf O O O Hf O O Hf O O O O O O Hf Hf Hf O O O O Hf O Hf Hf O O Hf Hf O O Hf O Hf Hf O Hf O Hf O Hf O O O O O Hf O O Hf O O O Hf O O O O O O O O O O O Hf O Hf W O O O O O O O O O W O O W O W O O Rb O O O W O Rb W O", "tags": "110110010111001001101111011001000100010100000111100100100011011010001010111222122112212221121211222211121221122221121111221122121121211221221112111111111111111111111111111", "positions_angstrom": [[6.954, 0.142, 11.358], [3.477, 6.706, 9.633], [6.627, 9.704, 5.273], [9.484, 1.262, 10.486], [7.982, 6.4, 11.973], [6.718, 4.893, 7.467], [4.509, 2.993, 8.18], [5.896, 2.898, 8.988], [7.6, 8.615, 7.565], [2.687, 0.203, 12.005], [5.38, 6.272, 11.443], [6.857, 9.743, 9.962], [5.556, 5.339, 5.129], [1.045, 4.351, 5.79], [3.91, 9.831, 9.754], [8.348, 3.036, 8.13], [1.243, 9.675, 5.404], [7.301, 4.718, 10.103], [1.399, 4.988, 11.838], [0.204, 8.68, 6.18], [3.428, 8.216, 11.682], [9.523, 9.743, 12.663], [5.638, 0.466, 12.105], [1.216, 4.714, 10.249], [4.457, 6.346, 7.249], [7.922, 1.372, 10.813], [3.817, 6.706, 11.199], [7.862, 9.688, 6.35], [9.864, 2.401, 6.093], [0.096, 5.731, 12.392], [4.021, 10.445, 8.289], [7.293, 3.114, 5.682], [2.915, 6.08, 5.156], [0.963, 3.192, 9.74], [3.371, 5.82, 8.312], [4.822, 3.277, 6.6], [7.117, 3.914, 8.71], [10.029, 0.477, 9.154], [1.555, 5.878, 6.046], [6.899, 6.128, 10.798], [3.652, 4.265, 8.729], [3.831, 10.454, 5.169], [1.917, 5.953, 7.627], [3.85, 1.557, 8.379], [6.113, 4.17, 6.128], [2.808, 9.507, 10.89], [6.998, 7.19, 9.611], [6.687, 4.819, 15.288], [7.929, 9.789, 12.436], [1.891, 1.73, 6.022], [5.171, 9.845, 7.308], [2.06, 2.241, 10.499], [8.015, 0.734, 6.838], [0.844, 2.901, 6.526], [9.359, 6.672, 12.772], [9.223, 9.119, 5.672], [2.683, 10.059, 7.454], [0.941, 3.118, 8.14], [0.034, 9.422, 9.273], [7.673, 8.587, 9.198], [2.395, 0.167, 5.967], [2.811, 5.759, 12.047], [9.913, 8.167, 12.601], [8.362, 2.306, 6.659], [1.362, 9.193, 10.197], [4.749, 7.971, 5.25], [0.517, 7.113, 5.788], [4.431, 6.442, 5.635], [9.224, 8.576, 9.764], [0.293, 8.938, 7.787], [10.048, 2.762, 10.4], [5.069, 9.499, 5.709], [8.52, 9.486, 15.581], [6.495, 2.149, 20.142], [9.273, 0.589, 19.1], [3.955, 9.216, 22.562], [5.072, 7.468, 22.851], [6.437, 0.465, 24.324], [5.741, 6.231, 18.516], [3.954, 5.722, 22.563], [5.07, 0.467, 22.849], [8.439, 5.378, 19.427], [5.093, 9.171, 18.77], [7.736, 9.211, 23.952], [3.955, 2.219, 22.561], [2.592, 7.568, 20.21], [9.205, 5.714, 22.563], [6.482, 2.211, 22.365], [8.88, 0.461, 24.374], [8.422, 7.133, 17.243], [9.304, 7.328, 19.119], [2.487, 9.215, 23.956], [1.626, 5.624, 20.282], [3.631, 3.969, 24.375], [2.955, 5.561, 18.671], [5.207, 0.427, 20.672], [8.88, 3.96, 24.373], [5.07, 3.97, 22.849], [8.885, 7.463, 24.38], [7.732, 2.21, 23.95], [4.093, 0.419, 18.788], [10.626, 7.407, 20.735], [0.997, 3.826, 17.145], [2.484, 2.217, 23.951], [4.114, 7.307, 18.787], [1.188, 3.968, 24.325], [9.207, 9.211, 22.562], [1.365, 9.225, 20.203], [0.362, 2.13, 15.422], [10.324, 7.463, 22.854], [10.32, 3.962, 22.85], [1.236, 9.206, 22.372], [7.735, 5.712, 23.952], [10.582, 0.446, 20.762], [6.545, 9.205, 20.25], [3.636, 7.47, 24.382], [1.464, 2.29, 20.359], [5.289, 7.449, 20.736], [2.657, 1.998, 14.283], [7.826, 7.615, 20.421], [6.483, 9.209, 22.368], [6.443, 7.463, 24.325], [1.936, 5.733, 16.991], [5.792, 3.984, 20.652], [6.438, 3.966, 24.323], [2.484, 5.718, 23.955], [2.925, 1.714, 17.127], [1.232, 2.211, 22.367], [8.233, 2.606, 19.224], [9.673, 3.929, 18.611], [6.483, 5.713, 22.367], [2.6, 3.848, 20.482], [1.233, 5.711, 22.369], [10.57, 4.032, 20.582], [2.86, 9.386, 15.153], [3.631, 0.469, 24.374], [9.204, 2.21, 22.559], [8.898, 4.628, 16.768], [1.193, 7.462, 24.33], [1.189, 0.467, 24.324], [7.748, 0.387, 20.393], [6.628, 5.805, 20.213], [6.664, 7.375, 15.677], [10.321, 0.462, 22.85], [7.272, 8.857, 16.642], [0.919, 7.322, 16.16], [8.349, 1.619, 14.534], [1.495, 3.57, 12.631], [8.894, 0.987, 17.129], [0.583, 10.099, 16.418], [2.526, 9.422, 18.199], [7.755, 9.278, 18.416], [3.288, 7.335, 16.92], [10.704, 2.082, 18.799], [7.964, 5.841, 15.798], [2.889, 4.342, 15.686], [5.935, 9.925, 16.339], [2.06, 2.74, 15.976], [4.157, 2.774, 12.127], [2.641, 2.068, 12.33], [0.387, 5.879, 18.574], [10.319, 9.186, 18.906], [5.708, 2.226, 14.501], [2.582, 0.582, 20.111], [8.997, 6.298, 14.344], [10.236, 10.261, 14.016], [1.883, 8.886, 16.47], [10.179, 0.316, 11.628], [5.158, 8.842, 13.758], [9.554, 0.802, 15.438], [5.395, 1.839, 18.535]]}, "run_times": ["melt and quench of 2 cells with the learned potential PET-MAD, 64 runs (171 atoms): 2,789 to 5,677 s each on 4 vCPUs (AMD EPYC, Intel Xeon).", "r²SCAN relaxation, 128 runs (171 atoms): 146 to 1,477 s each on 16 vCPUs (AMD EPYC, Intel Xeon).", "HSE06 single point, 4 runs (171 atoms): 483 to 1,180 s each on 16 vCPUs (AMD EPYC, Intel Xeon)."]}